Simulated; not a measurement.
{"formula": "CaMoO4", "space_group": "I4_1/a", "property": "the elastic constants, and the bulk, shear and Young's moduli", "method": {"name": "small strains, starting from the crystal as relaxed in rev-vdW-DF2", "program": "VASP 6.6.1", "run_in": "rev-vdW-DF2", "as_run": ["VASP strained the relaxed crystal, in rev-vdW-DF2."], "in_general": "The cell is strained slightly along each independent direction, its atoms are relaxed, and the elastic constants are read from the stresses, in the ground state's own method and magnetic order. The moduli are Hill's means for a dense polycrystal at 0 K. They say how a perfect crystal gives at first, and nothing of when it yields or breaks. Our DFT code, VASP or ABINIT gives the forces and stresses, and our own scripts fit the constants to them. Outside our DFT code they also relax the atoms, and they correct VASP's stress for its cutoff."}, "notes": ["VASP strained the relaxed crystal, in rev-vdW-DF2."], "structure": {"origin_choice": 2, "cell": {"a": 5.23, "c": 11.395}, "sites": [["Ca", "4a", 0, 0.25, 0.125], ["Mo", "4b", 0, 0.25, 0.625], ["O", "16f", 0.1512, 0.0061, 0.7101]], "relaxed_in": "rev-vdW-DF2", "starting_structure": "a measured one from the Crystallography Open Database"}, "values": {"bulk_modulus_in_GPa": 81, "shear_modulus_in_GPa": 39, "Young's_modulus_in_GPa": 100}, "notes_on_the_results": {"notes": ["Elastic constants in GPa (atoms relaxed under strains of about 1%, x along a and y in the plane of a and b): C₁₁ = 145, C₁₂ = 62.4, C₁₃ = 48.5, C₃₃ = 126, C₄₄ = 35.0, C₆₆ = 43.3, C₁₆ = −14.7.", "A polycrystal, by Hill's mean: bulk modulus 81.1 GPa, shear modulus 38.5 GPa, Young's modulus 99.8 GPa, Poisson's ratio 0.29."]}, "run_times": {"this_calculation": ["The learned potential PET-OMat, finite-difference Hessian to precondition DFT's relaxation, 5 runs (12 atoms): 10 to 15 s each on 4 vCPUs, summing to 66 s.", "VASP, rev-vdW-DF2 relaxation in a fixed cell for the elastic constants, 5 runs (12 atoms, 128 k-points): from 1.8 min (2 steps) to 8.4 min (4 steps) on 16 vCPUs, summing to 25 min.", "Together these used 6.7 vCPU-hours."]}}